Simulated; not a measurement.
{"formula": "YbRhIn2", "space_group": "Cmcm", "property": "relaxed structure and formation energy", "method": {"name": "r²SCAN", "program": "our DFT code", "known_error": "On alloys and other crystals with few anions or none in our tests, it missed measured formation enthalpies by 0.05 eV per atom and volumes by 1.5% on average."}, "notes": ["The values with spin–orbit coupling rest on a further run, with no atom moved. All the others leave it out. In our tests on six compounds, our DFT code and VASP differed by 0.01 eV per atom on average in the coupling's effect on the formation energy.", "The hull is built from a list of measured and predicted phases of these elements, in the same method. Most of those were relaxed by a learned potential and then loosely by DFT, which in a few left the potential's cell as it was.", "In our tests the cohesive energies of 22 transition metals missed by 0.4 eV per atom on average, and a compound carries its elements' errors in proportion.", "The states at the Fermi level are averaged over about 0.1 eV.", "The formation energy is relative to fcc Yb, fcc Rh and tetragonal In.", "r²SCAN binds trivalent Yb too weakly, by about 0.6 eV for each Yb atom beyond its usual error, and divalent YbCl₂ by 0.4, in our tests against measurement. It also puts Yb's filled 4f levels too high, which narrows the gap of a compound of divalent Yb or closes it."], "caution": "Some of these results are doubtful; see the notes after them.", "values": {"formation_energy_eV_per_atom": -0.671, "energy_above_hull_meV_per_atom": 0, "cohesive_energy_eV_per_atom": 3.74, "band_gap_eV": 0.0, "states_at_fermi_level_per_eV_per_atom": 0.75, "unenhanced_sommerfeld_coefficient_mJ_per_K2_per_mol_of_atoms": 1.77, "density_g_per_cm3": 9.67, "volume_Å3_per_atom": 21.7, "magnetic_order": "none", "list_of_orders": [{"order": "no moments", "energy_meV_per_magnetic_atom": 0}, {"order": "parallel spins (0.1 μB on Yb)", "energy_meV_per_magnetic_atom": 1.0}, {"order": "parallel spins (0.2 μB on Yb)", "energy_meV_per_magnetic_atom": 1.5}, {"order": "spins opposed in half of the Yb–Yb pairs at 4.30 Å (0.2 μB on Yb)", "energy_meV_per_magnetic_atom": 1.5}], "formation_energy_with_spin_orbit_eV_per_atom": -0.683, "band_gap_with_spin_orbit_eV": 0.0, "states_at_fermi_level_with_spin_orbit_per_eV_per_atom": 1.5, "dimensions_of_bonding": 3, "is_polar": false, "nearest_neighbours_Å": {"Rh–In": 2.76, "Yb–Rh": 2.91}, "neighbours": {"Yb": "3 Rh (1 at 2.91 and 2 at 3.03 Å) and 10 In (4 at 3.31, 2 at 3.36 and 4 at 3.42 Å)", "Rh": "6 In (4 at 2.76 and 2 at 2.80 Å) and 3 Yb (1 at 2.91 and 2 at 3.03 Å)", "In": "3 Rh (2 at 2.76 and 1 at 2.80 Å), 4 In (1 at 3.08, 2 at 3.10 and 1 at 3.24 Å) and 5 Yb (2 at 3.31, 1 at 3.36 and 2 at 3.42 Å)"}, "lowest_mixture_of_other_formulas": [{"formula": "Yb2Rh2In3", "space_group": "C2/m", "share_of_atoms": 0.75, "formation_energy_eV_per_atom": -0.681, "structure_is_by_analogy": true}, {"formula": "YbRhIn5", "space_group": "P4/mmm", "share_of_atoms": 0.25, "formation_energy_eV_per_atom": -0.516, "structure_is_from": "the Materials Project"}], "energy_above_that_mixture_meV_per_atom": -32}, "structure": {"cell": {"a": 4.201, "b": 10.201, "c": 8.103}, "sites": [["Yb", "4c", 0, 0.0662, 0.25], ["Rh", "4c", 0, 0.7805, 0.25], ["In", "8f", 0, 0.3545, 0.0503]], "relaxed_in": "r²SCAN", "before_relaxation": {"source": "a calculated one from the Materials Project", "space_group": "Cmcm", "cell": {"a": 4.169, "b": 10.209, "c": 8.356}, "sites": [["Yb", "4c", 0, 0.0661, 0.25], ["Rh", "4c", 0, 0.7805, 0.25], ["In", "8f", 0, 0.3542, 0.0496]]}}, "notes_on_the_results": {"notes": ["DFT reaches this structure both by itself and after a learned potential has taken the relaxation's first steps. No distortion of lower symmetry was looked for, except any that an order of spins or orbitals brings, so the crystal may be unstable against one.", "Learned potentials relaxed some other structures of this formula and put them higher, and DFT didn't calculate them, so one may still be lower. The nearest is in space group Pnma, and is estimated to lie about 10 meV per atom higher.", "The relaxed crystal is itself among the listed phases, one from the Materials Project, and the Materials Project or the COD lists a sample in its space group.", "This is the lowest state found from 11 collinear starts. The list's distances and energies, per Yb, are from rougher runs with fewer k-points, on the structure relaxed from parallel spins. The list leaves out further states, from +1.6 up.", "Spin–orbit coupling's change in the states at the Fermi level is so large that it may come from a sharp peak in the density of states, and is then unreliable."]}, "run_times": {"relaxation_and_ground_state": ["Our DFT code, r²SCAN single point, 11 runs (8 atoms): from 18 s (240 k-points, light settings) to 2.9 min (240 k-points, spin-polarised, light settings) on 4 vCPUs (AMD EPYC), summing to 10 min.", "Our DFT code, r²SCAN single point, 13 runs (spin-polarised): from 52 s (16 atoms, 120 k-points, light settings) to 5.1 min (8 atoms, 540 k-points) on 16 vCPUs (AMD EPYC), summing to 29 min.", "Our DFT code, r²SCAN relaxation, 3 runs (8 atoms): from 15 s (240 k-points, 2 steps) to 68 s (540 k-points, 6 steps) on 16 vCPUs (AMD EPYC), summing to 2.3 min.", "Our DFT code, r²SCAN relaxation (8 atoms, 80 k-points, 5 steps): 48 s on 4 vCPUs (AMD EPYC).", "Our DFT code, r²SCAN single point with band energies (8 atoms, 240 k-points, bands at 242 k-points): 11 s on 16 vCPUs (AMD EPYC).", "Our DFT code, r²SCAN single point with density of states (8 atoms, 108 k-points, 864-point k-mesh for the density of states): 24 s on 4 vCPUs (AMD EPYC).", "Our DFT code, r²SCAN+SOC single point with density of states (8 atoms, 108 k-points, 864-point k-mesh for the density of states): 2.4 min on 16 vCPUs (AMD EPYC).", "Together these used 9.7 vCPU-hours."]}}